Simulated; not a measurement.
{"formula": "Cu3Sn", "space_group": "Fm-3m", "property": "electron–phonon coupling and superconductivity", "method": {"name": "An attempt at harmonic phonons and their coupling to the electrons by linear response in r²SCAN, without spin–orbit coupling", "program": "dft", "known_error": "In our tests, several metals that have been made had an imaginary phonon in PBEsol, and of the 48 that didn't, three had one in r²SCAN."}, "notes": ["The remaining notes are on the crystal's structure and ground state.", "r²SCAN puts grey tin, the reference for Sn, about 0.1 eV per atom too far below white tin, the metal (against the real difference in Mehl et al., arXiv:2010.07168). So a metal's formation energy can be about 0.1 eV too high for each Sn atom, as our fit to measured intermetallics also finds, with a wide scatter. That changes its energy above the hull only where elemental Sn is a competing phase."], "caution": "The crystal's structure or ground state is in some doubt; see the notes after the results.", "values": {"electron_phonon_coupling_lambda": null, "superconducting_temperature_K": null}, "structure": {"cell": {"a": 6.082}, "sites": [["Cu", "4a", 0, 0, 0], ["Cu", "8c", 0.25, 0.25, 0.25], ["Sn", "4b", 0.5, 0.5, 0.5]], "relaxed_in": "r²SCAN", "starting_structure": "a calculated one from the Materials Project"}, "ground_state": {"method": "r²SCAN", "program": "dft", "energy_above_hull_meV_per_atom": 89, "magnetic_order": "none"}, "notes_on_the_results": {"notes": ["No value is given. In r²SCAN it has an imaginary harmonic phonon, of 4.6i meV at q = (0.67, 0, 0) in the reciprocal axes of the cell that is given. The crystal may distort, or be held by its atoms' own motion, or the functional may be wrong. A mode this small can also come from too few k-points. Over the two modes of that frequency, Cu has 77% of the atoms' mean square displacement and Sn 23%. Of the mean square motion between Cu and its nearest neighbours (Cu and Sn), 7% is along the bonds and the rest across them. The run stops at the first phonon past about 2.5i meV, so any that it hadn't reached may be more strongly imaginary.", "The remaining notes are on the crystal's structure and ground state.", "Another structure of this formula, one from the Materials Project in space group P6_3/mmc, lies 62 meV per atom below the crystal."]}, "run_times": {"this_property": ["r²SCAN single point (4 atoms, 6×6×6 k-mesh): 3 s on 4 vCPUs (AMD EPYC).", "r²SCAN relaxation, 2 runs (4 atoms, 4 steps): 6 s (9×9×9 k-mesh) and 13 s (16×16×16 k-mesh) on 4 vCPUs (AMD EPYC).", "r²SCAN DFPT electron–phonon coupling with its ground state, Boltzmann resistivity and Eliashberg equations, stopped early after an imaginary phonon (4 atoms, 9×9×9 k-mesh, 3×3×3 q-mesh): 5.1 min on 16 vCPUs (AMD EPYC).", "Together these used 83 vCPU-minutes."]}}